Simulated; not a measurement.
{"formula": "WB2", "space_group": "P6_3/mmc", "property": "the elastic constants, and the bulk, shear and Young's moduli", "method": {"name": "small strains, starting from the crystal as relaxed in PBE", "program": "our DFT code", "run_in": "PBE", "as_run": ["Our DFT code strained the relaxed crystal, in PBE."], "in_general": "The cell is strained slightly along each independent direction, its atoms are relaxed, and the elastic constants are read from the stresses, in the ground state's own method and magnetic order. The moduli are Hill's means for a dense polycrystal at 0 K. They say how a perfect crystal gives at first, and nothing of when it yields or breaks. Our DFT code, VASP or ABINIT gives the forces and stresses, and our own scripts fit the constants to them. Outside our DFT code they also relax the atoms, and they correct VASP's stress for its cutoff.", "caveats": ["This compound was long called W₂B₅, but is now known to be W₂B₄."]}, "notes": ["Our DFT code strained the relaxed crystal, in PBE."], "structure": {"cell": {"a": 3.017, "c": 14.06}, "sites": [["W", "4f", "1/3", "2/3", 0.6351], ["B", "2b", 0, 0, 0.25], ["B", "2c", "1/3", "2/3", 0.25], ["B", "4f", "1/3", "2/3", 0.023]], "relaxed_in": "PBE", "starting_structure": "a calculated one from the Materials Project"}, "values": {"bulk_modulus_in_GPa": 322, "shear_modulus_in_GPa": 223, "Young's_modulus_in_GPa": 544}, "notes_on_the_results": {"notes": ["Elastic constants in GPa (atoms relaxed under strains of about 2%, x along a and y in the plane of a and b): C₁₁ = 592, C₁₂ = 148, C₁₃ = 189, C₃₃ = 678, C₄₄ = 225.", "A polycrystal, by Hill's mean: bulk modulus 322 GPa, shear modulus 223 GPa, Young's modulus 544 GPa, Poisson's ratio 0.22."]}, "run_times": {"this_calculation": ["Our DFT code, PBE relaxation in a fixed cell for the elastic constants, 4 runs (12 atoms, 2,420 k-points, 4 steps): 18 to 37 s each on 16 vCPUs, summing to 1.8 min."]}}